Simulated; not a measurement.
{"formula": "La3BS6", "space_group": "Cmc2_1", "property": "elastic stiffness", "method": {"name": "r²SCAN, from the stresses under strains of about 1% with the atoms relaxed, at 0 K", "program": "dft", "known_error": "In our tests of r²SCAN on semiconductors and insulators without moments, the bulk modulus was typically 6% from the measured one (167 crystals), and the shear modulus 4%, mostly too high (57)."}, "notes": ["The constants are the independent ones, in Voigt's notation, with x along a and y in the plane of a and b.", "The first three moduli are a polycrystal's, as Hill's means of Reuss's and Voigt's bounds, and they give the sound speeds and the Debye temperature. The hydrostatic bulk modulus is a single crystal's, in the limit of zero pressure. The minimum conductivity is Cahill's estimate of what vibrations alone would carry in the same solid fully disordered, at high temperature, and isn't the crystal's.", "An elastically stable crystal can still have unstable vibrations.", "The remaining notes are on the crystal's structure and ground state.", "The gap in r²SCAN is typically 20 to 30% too narrow, by our tests."], "values": {"bulk_modulus_GPa": 62.0, "shear_modulus_GPa": 23.6, "young_modulus_GPa": 62.8, "poisson_ratio": 0.33, "elastically_stable": true, "elastic_constants_GPa": {"C11": 99.0, "C12": 42.6, "C13": 46.6, "C22": 90.7, "C23": 39.1, "C33": 115, "C44": 20.4, "C55": 18.6, "C66": 22.6}, "density_g_per_cm3": 4.15, "hydrostatic_bulk_modulus_GPa": 61.6, "bulk_modulus_bounds_GPa": [61.6, 62.4], "shear_modulus_bounds_GPa": [23.1, 24.1], "universal_anisotropy_index": 0.21, "bulk_over_shear_modulus": 2.63, "young_moduli_along_x_y_z_GPa": [70.9, 68.5, 88.0], "linear_compressibilities_along_x_y_z_per_TPa": [5.17, 6.74, 4.31], "longitudinal_sound_speed_km_per_s": 4.74, "transverse_sound_speed_km_per_s": 2.38, "mean_sound_speed_km_per_s": 2.67, "debye_temperature_K": 273, "minimum_lattice_thermal_conductivity_W_per_m_K": 0.62}, "structure": {"cell": {"a": 11.072, "b": 13.703, "c": 6.537}, "sites": [["La", "4a", 0, 0.108, 0], ["La", "8b", 0.1845, 0.3962, 0.0666], ["B", "4a", 0, 0.3071, 0.622], ["S", "4a", 0, 0.2939, 0.3214], ["S", "4a", 0, 0.4431, 0.7262], ["S", "8b", 0.1431, 0.2472, 0.744], ["S", "8b", 0.1597, 0.0192, 0.2869]], "relaxed_in": "r²SCAN", "starting_structure": "a calculated one from the Alexandria database"}, "ground_state": {"method": "r²SCAN", "program": "dft", "energy_above_hull_meV_per_atom": 78, "magnetic_order": "none"}, "run_times": {"this_property": ["r²SCAN relaxation in a fixed cell for the elastic constants, 7 runs (20 atoms, 48 k-points): from 19 s (3 steps) to 39 s (5 steps) on 16 vCPUs (AMD EPYC), summing to 3.8 min."]}}